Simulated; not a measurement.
{"formula": "MgAg3Ga", "space_group": "P2_1/c", "property": "orbital make-up of the electronic states", "method": {"name": "r²SCAN, with Löwdin's projections of the states", "program": "our DFT code", "known_error": "In our tests on 61 crystals, our DFT code and VASP agreed within 0.05 eV on a centre and 1 point on a share nine times in ten, but another choice of orbitals often changes a share by 10 to 60% of itself, and typically moves a centre by 0.1 eV, or by 0.3 for an early metal's d and 0.7 for a metal's p."}, "notes": ["Our DFT code projects the states on free atoms' orbitals, made orthogonal by Löwdin's method, and our own script averages over energy, so counts and shares are approximate.", "A shell's centre is the mean energy of the middle 80% of its filled states, over all its element's atoms, and its marks are the means around their 10% and 90% points. Its count includes its share of the bonds, so a formally empty shell has one too.", "Energies are from the Fermi level, and states are counted down to −12 eV, or −17 for Ga 4s and Ga 4p. A shell may have gaps between its marks, so its centre is a mean and needn't be a level. Weight in a distant band can pull a mark far out, and the centre too.", "Densities of states are of both spins, and are converged to about 5%, except beside narrow peaks and in dips. Those at the Fermi level are averaged over about 0.1 eV, so beside a steep edge they take in its tail."], "caution": "Some of these results are doubtful; see the notes after them.", "values": {"filled_shells": {"Ag 4d": {"electrons_per_atom": 9.8, "centre_eV": -5.2, "lower_mark_eV": -6.3, "upper_mark_eV": -4.0}, "Ga 4s": {"electrons_per_atom": 1.5, "centre_eV": -6.24, "lower_mark_eV": -9.0, "upper_mark_eV": -1.3}, "Ga 4p": {"electrons_per_atom": 2.8, "centre_eV": -3.25, "lower_mark_eV": -6.7, "upper_mark_eV": -0.5}}, "states_at_the_fermi_level_per_eV_per_atom": 0.27, "mean_states_per_eV_per_atom_in_ranges_from_the_fermi_level": {"−1.5 to 0 eV": 0.29, "−0.3 to 0 eV": 0.29, "0 to 0.3 eV": 0.27, "0 to 1.5 eV": 0.25}, "shares_at_the_fermi_level_percent": {"Ga 4p": 35, "Ag 4d": 9, "Ga 4s": 7, "the rest": 49}, "states_at_the_fermi_level_per_eV_per_atom_of_its_element": {"Ag 4d": 0.043, "Ga 4s": 0.089, "Ga 4p": 0.47}}, "structure": {"cell": {"a": 7.559, "b": 5.094, "c": 9.787, "beta": 113.38}, "sites": [["Mg", "4e", 0.0553, 0.1598, 0.1874], ["Ag", "4e", 0.1505, 0.6641, 0.1075], ["Ag", "4e", 0.2512, 0.1791, 0.9921], ["Ag", "4e", 0.4584, 0.1779, 0.8031], ["Ga", "4e", 0.358, 0.6761, 0.9015]], "relaxed_in": "r²SCAN", "starting_structure": "a calculated one from the Alexandria database"}, "ground_state": {"method": "r²SCAN", "program": "our DFT code", "energy_above_hull_meV_per_atom": 26, "magnetic_order": "none"}, "notes_on_the_results": {"notes": ["Within 1.5 eV of the Fermi level the density of states, per eV and atom and averaged over about 0.1 eV, is highest (0.33) at −0.65 eV. Within 1.5 eV of the Fermi level it is lowest (0.21) at +0.90 eV.", "The rest of the states lies in shells that aren't named, such as most elements' outer s, or in no orbital, as between the atoms. At the Fermi level it is so large that the named shells are a poor description. Most metals' empty p shells aren't projected on, so their neighbours' counts and shares take in part of that weight."]}, "run_times": {"this_property": ["Our DFT code, r²SCAN single point with density of states (20 atoms, 140 k-points, 1,040-point k-mesh for the density of states): 74 s on 16 vCPUs (AMD EPYC)."]}}